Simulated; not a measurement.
{"material": "Y2CdGe2", "space_group": "P4/mbm (127)", "method": "Plane-wave PAW DFT in our DFT code, on a perfect, fully ordered crystal, which may really be disordered, or stable only at another pressure or temperature. The main method, r²SCAN, relaxed it at 0 K within its space group, and searched its primitive cell for a lower electronic or magnetic state. Its Fermi surface is in r²SCAN, PBEsol, LAK (the meta-GGA of Lebeda, Aschebrock and Kümmel), HSE06 and r²SCAN with spin–orbit coupling, all from that structure and any moments, with no further search. Spin–orbit coupling is left out unless it's named. The interpolated bands were cut into sheets at a row of energies, for a thermal mean at 295 K, and Chambers's formula was summed over the electrons' semiclassical orbits on them, without magnetic breakdown. Except in any section on phonons, the scattering isn't calculated. Every state is assumed to have either the same mean free path λ or the same relaxation time, whose size then cancels from the weak-field Hall coefficient.", "definitions": "The Hall tensor R is that of E = (R B) × J, and is negative for electrons. Its mean is a third of its trace. The Hall density is 1/|eR|, from that mean, and counts the carriers only for a single round pocket. ρλ is the resistivity times an equal path, and its mean is that of the mean conductivity. The Hall mobility is the size of the mean R over the mean resistivity, so in an anisotropic metal it mixes directions. It's left out where the anisotropy is extreme, or puts it above the mobility for every choice of axes. The ballistic conductance is per area of the named plane. x lies along a, y in the plane of a and b, and z at right angles to both.", "tests": "Our tests, as shares of a Hall tensor's largest component (or of 0.5e-10 m³/C, if that is more), for assumed scattering: in the main method, finer meshes and sheets moved about 4,000 metals' tensors at 0 K by a median 0.3%, about one in 100 by over 10%, and the worst by 56%. Our own sum over the triangles stands in for the orbits where the usual sheets failed, where ρλ differs over tenfold between directions, or where the tensors at 0 and 295 K lie very far apart. In PBEsol, VASP with BoltzTraP2 repeated 131 cells of up to 8 atoms within a median 2.5% for equal paths and 5% for equal times, though a tenth were over about 20% off, and the worst 73%. The finer settings moved the mean transverse magnetoresistance at 100 T nm by a median 0.3% of itself and up to 20%, where it's over 0.001%. HSE06's k-mesh is twice as coarse as the others', and neither it nor the phonons' meshes were tested.", "lab_check": "Our Hall coefficients missed their lab check, which was fixed beforehand for equal paths. In 15 nonmagnetic compounds at room temperature, two of them silicides and none an aluminide, the main method's differed from the measured ones by a median 59%, with one sign wrong, and 5 of 14 elements' signs were wrong too. For equal times the compounds' differed by 57%, with no sign wrong. With the phonons' own scattering they differed by 39%, with no sign wrong, in the 14 that gave a value. Most of the measurements are of films or were read off figures, and three doubtful ones were left out. Other studies of three of our worst misses, which we looked for only afterwards, differ from those used by up to tenfold and lie nearer to ours, so these figures may overstate our errors up to twofold.", "doubts": ["Some of these results are doubtful; see the notes after them."], "with_the_phonons'_scattering": "Its phonons weren't calculated, so its stability is unchecked too.", "Hall_coefficient_at_295_K_for_assumed_scattering_1e-10_m3_C": {"r²SCAN": {"equal_mean_free_paths": {"field along a": -2.99, "field along c": 21.7, "mean": 5.23}, "equal_relaxation_times": {"field along a": 1.05, "field along c": 26.9, "mean": 9.66}}, "PBEsol": {"equal_mean_free_paths": {"field along a": -3.26, "field along c": 17.8, "mean": 3.77}, "equal_relaxation_times": {"field along a": -0.439, "field along c": 21.2, "mean": 6.77}}, "LAK": {"equal_mean_free_paths": {"field along a": -2.96, "field along c": 21.1, "mean": 5.04}, "equal_relaxation_times": {"field along a": 0.895, "field along c": 25.6, "mean": 9.14}}, "HSE06": {"equal_mean_free_paths": {"field along a": -2.37, "field along c": 22.0, "mean": 5.75}, "equal_relaxation_times": {"field along a": 1.46, "field along c": 27.4, "mean": 10.1}}, "r²SCAN with spin–orbit coupling": {"equal_mean_free_paths": {"field along a": -3.08, "field along c": 22.2, "mean": 5.34}, "equal_relaxation_times": {"field along a": 1.08, "field along c": 27.6, "mean": 9.92}}}, "its_mean_for_equal_paths": {"sign": "All 5 methods with a value have it positive, though they share that assumption.", "range_across_methods_1e-10_m3_C": 1.98, "as_percent_of_their_mean_size": 39.0}, "from_that_mean": {"r²SCAN": {"sign": "as of holes", "Hall_density_1e22_per_cm3": 1.19, "Hall_density_per_atom": 0.267, "Hall_mobility_for_each_nm_of_path_cm2_V_s": 1.7}, "PBEsol": {"sign": "as of holes", "Hall_density_1e22_per_cm3": 1.66, "Hall_density_per_atom": 0.37, "Hall_mobility_for_each_nm_of_path_cm2_V_s": 1.3}, "LAK": {"sign": "as of holes", "Hall_density_1e22_per_cm3": 1.24, "Hall_density_per_atom": 0.277, "Hall_mobility_for_each_nm_of_path_cm2_V_s": 1.65}, "HSE06": {"sign": "as of holes", "Hall_density_1e22_per_cm3": 1.08, "Hall_density_per_atom": 0.243, "Hall_mobility_for_each_nm_of_path_cm2_V_s": 1.85}, "r²SCAN with spin–orbit coupling": {"sign": "as of holes", "Hall_density_1e22_per_cm3": 1.17, "Hall_density_per_atom": 0.261, "Hall_mobility_for_each_nm_of_path_cm2_V_s": 1.73}}, "by_band_in_r²SCAN_for_equal_paths": {"about": "The bands near the Fermi level, upwards in energy, but for those with next to no part. Two that a screw axis sticks together on a face of the zone count as one.", "bands": [{"percent_of_the_conductivity": 51.1, "part_of_the_mean_Hall_coefficient_1e-10_m3_C": 11.6}, {"percent_of_the_conductivity": 48.9, "part_of_the_mean_Hall_coefficient_1e-10_m3_C": -6.33}]}, "magnetoresistance": {"about": "The rise of the resistivity in a field, in % and to no finer than 0.001, for equal paths. It depends only on the field times the path. A mean is over fields and currents along x, y and z. These values have no lab check.", "transverse_mean": {"r²SCAN": {"100 T nm": 2.2, "1000 T nm": 56.0}, "PBEsol": {"100 T nm": 2.2, "1000 T nm": 52.0}, "LAK": {"100 T nm": 2.2, "1000 T nm": 55.0}, "HSE06": {"100 T nm": 2.1, "1000 T nm": 57.0}, "r²SCAN with spin–orbit coupling": {"100 T nm": 2.5, "1000 T nm": 60.0}}, "longitudinal_mean": {"r²SCAN": {"100 T nm": 0.9, "1000 T nm": 17.0}, "PBEsol": {"100 T nm": 0.92, "1000 T nm": 16.0}, "LAK": {"100 T nm": 0.92, "1000 T nm": 17.0}, "HSE06": {"100 T nm": 0.89, "1000 T nm": 17.0}, "r²SCAN with spin–orbit coupling": {"100 T nm": 0.82, "1000 T nm": 13.0}}, "in_r²SCAN_at_100_T_nm": {"field along x": {"current along x": 1.2, "current along y": 2.9, "current along z": 2.0}, "field along y": {"current along x": 2.9, "current along y": 1.2, "current along z": 2.0}, "field along z": {"current along x": 1.6, "current along y": 1.6, "current along z": 0.35}}}, "Fermi_surface": {"r²SCAN": {"rho_lambda_1e-16_ohm_m2": {"along a": 39.3, "along c": 21.3, "mean": 30.7}, "mean_speed_1e5_m_s": 5.39, "ballistic_conductance_1e15_S_m2": {"(001)": 0.291, "(100)": 0.201, "(110)": 0.2, "(101)": 0.285, "(111)": 0.277}}, "PBEsol": {"rho_lambda_1e-16_ohm_m2": {"along a": 35.2, "along c": 21.3, "mean": 28.9}, "mean_speed_1e5_m_s": 4.99, "ballistic_conductance_1e15_S_m2": {"(001)": 0.298, "(100)": 0.221, "(110)": 0.222, "(101)": 0.295, "(111)": 0.289}}, "LAK": {"rho_lambda_1e-16_ohm_m2": {"along a": 39.0, "along c": 21.3, "mean": 30.5}, "mean_speed_1e5_m_s": 5.47, "ballistic_conductance_1e15_S_m2": {"(001)": 0.292, "(100)": 0.203, "(110)": 0.202, "(101)": 0.286, "(111)": 0.278}}, "HSE06": {"rho_lambda_1e-16_ohm_m2": {"along a": 40.1, "along c": 21.3, "mean": 31.0}, "mean_speed_1e5_m_s": 6.12, "ballistic_conductance_1e15_S_m2": {"(001)": 0.29, "(100)": 0.197, "(110)": 0.196, "(101)": 0.283, "(111)": 0.274}}, "r²SCAN with spin–orbit coupling": {"rho_lambda_1e-16_ohm_m2": {"along a": 39.7, "along c": 21.4, "mean": 30.9}, "mean_speed_1e5_m_s": 5.37, "ballistic_conductance_1e15_S_m2": {"(001)": 0.29, "(100)": 0.198, "(110)": 0.198, "(101)": 0.284, "(111)": 0.275}}}, "at_0_K": {"Hall_coefficient_1e-10_m3_C": {"r²SCAN": {"equal_mean_free_paths": {"field along a": -2.42, "field along c": 22.3, "mean": 5.8}, "equal_relaxation_times": {"field along a": 1.19, "field along c": 27.5, "mean": 9.96}}}, "largest_change_of_a_component_with_finer_meshes_and_sheets_in_r²SCAN": {"equal_mean_free_paths": {"1e-10_m3_C": 0.02, "percent_of_the_largest_component": 0.1}, "equal_relaxation_times": {"1e-10_m3_C": 0.046, "percent_of_the_largest_component": 0.2}}}, "copper_calculated_likewise": {"Hall_coefficient_at_295_K_1e-10_m3_C": {"with_the_phonons'_scattering": {"r²SCAN": -0.399, "PBEsol": -0.389, "RPBE": -0.477}, "equal_mean_free_paths": {"r²SCAN": -0.357, "PBEsol": -0.358, "LAK": -0.35, "HSE06": -0.375}, "equal_relaxation_times": {"r²SCAN": -0.452, "PBEsol": -0.453, "LAK": -0.444, "HSE06": -0.472}}, "transverse_magnetoresistance_at_100_T_nm_percent": {"r²SCAN": 0.027, "PBEsol": 0.027, "LAK": 0.027, "HSE06": 0.028}}, "structure_in_r²SCAN": {"conventional_cell": {"lengths_A": [7.2948, 7.2948, 4.2014], "angles_deg": [90.0, 90.0, 90.0]}, "primitive_vectors_A": [[7.2948, 0.0, 0.0], [0.0, 7.2948, 0.0], [0.0, 0.0, 4.2014]], "fractional_sites": [["Y", 0.1787, 0.6787, 0.0], ["Y", 0.8213, 0.3213, 0.0], ["Y", 0.3213, 0.1787, 0.0], ["Y", 0.6787, 0.8213, 0.0], ["Cd", 0.0, 0.0, 0.5], ["Cd", 0.5, 0.5, 0.5], ["Ge", 0.379, 0.879, 0.5], ["Ge", 0.621, 0.121, 0.5], ["Ge", 0.121, 0.379, 0.5], ["Ge", 0.879, 0.621, 0.5]]}, "notes_on_the_results": {"doubts": ["For a field along at least one axis, the Hall coefficient's sign depends on the scattering."]}, "run_times": ["r²SCAN relaxation of the crystal, with a search for lower electronic states, in our DFT code (10 atoms): 106 s on 32 vCPUs (Intel Xeon).", "r²SCAN Fermi sheets at 295 K, with their orbits in a magnetic field, in our DFT code (10 atoms): 142 s on 16 vCPUs (Intel Xeon).", "r²SCAN Fermi sheets at 0 K, with their orbits in a magnetic field, in our DFT code, 2 runs (10 atoms): 38 to 341 s each on 16 vCPUs (Intel Xeon).", "PBEsol Fermi sheets at 295 K, with their orbits in a magnetic field, in our DFT code (10 atoms): 170 s on 16 vCPUs (Intel Xeon).", "LAK Fermi sheets at 295 K, with their orbits in a magnetic field, in our DFT code (10 atoms): 125 s on 16 vCPUs (Intel Xeon).", "HSE06 Fermi sheets at 295 K, with their orbits in a magnetic field, in our DFT code (10 atoms): 136 s on 16 vCPUs (Intel Xeon).", "r²SCAN with spin–orbit coupling Fermi sheets at 295 K, with their orbits in a magnetic field, in our DFT code (10 atoms): 275 s on 16 vCPUs (AMD EPYC)."]}